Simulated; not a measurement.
{"material": "amorphous Zn₆₀Sn₄₀ oxide", "nominal_atomic_percent": {"O": 58.33, "Sn": 16.67, "Zn": 25.0}, "how_its_cells_were_made": "The learned potential PET-MAD-S 1.6 cooled 6 melts of about 102 atoms (starting temperature 3100 to 3500 K) at 68 to 77 K/ps, with its pressure corrected to DFT's, to 45% of their starting temperature, and then to 300 K in a few ps. VASP, in r²SCAN+rVV10 without spin, then relaxed each glass's atoms and volume at 0 K. Springs kept the hot anions from pairing. So fast a quench leaves more disorder than a real glass has, and the composition may really crystallise or unmix.", "cell": "Number 1 of 6. One cell's values scatter about the glass's.", "atoms_in_the_cell": {"O": 59, "Sn": 17, "Zn": 25}, "structure": {"method": "A learned potential's quench, last relaxed in r²SCAN+rVV10 by our DFT code.", "cubic_cell_side_angstrom": 10.702, "positions_angstrom": {"O": [[6.41, 1.97, 7.11], [2.02, 1.69, 9.99], [0.5, 4.13, 9.77], [3.1, 4.22, 9.12], [2.0, 7.96, 3.1], [8.47, 3.21, 6.21], [3.23, 9.62, 0.46], [5.52, 4.98, 6.55], [3.1, 5.63, 3.66], [9.94, 0.78, 1.51], [7.67, 5.31, 1.25], [2.09, 10.21, 5.71], [5.51, 6.49, 2.44], [7.35, 9.1, 5.43], [8.27, 8.48, 2.33], [7.52, 1.74, 9.85], [3.25, 4.42, 1.03], [8.06, 4.05, 8.94], [5.74, 3.94, 4.11], [0.67, 2.4, 6.54], [9.33, 6.67, 9.75], [0.82, 9.9, 8.49], [8.48, 9.33, 10.11], [4.82, 1.28, 9.55], [10.17, 9.63, 4.6], [7.38, 6.54, 4.69], [2.38, 0.21, 3.13], [9.7, 8.35, 7.42], [4.88, 0.92, 3.73], [2.96, 2.91, 4.14], [4.13, 1.87, 1.44], [4.93, 9.09, 3.02], [10.22, 1.88, 4.1], [3.55, 1.88, 6.78], [1.2, 2.71, 1.73], [7.46, 7.14, 7.58], [4.47, 7.29, 7.83], [3.64, 9.77, 8.35], [9.33, 3.25, 0.94], [6.92, 2.47, 1.71], [2.72, 4.88, 6.56], [9.99, 1.8, 9.04], [6.41, 10.02, 8.32], [6.05, 10.16, 1.06], [0.35, 8.78, 0.46], [8.82, 4.05, 3.52], [10.04, 6.91, 4.82], [4.71, 10.3, 5.95], [5.49, 4.15, 10.44], [8.97, 0.47, 7.05], [5.88, 7.42, 10.52], [0.72, 4.67, 4.21], [1.25, 6.84, 9.0], [10.33, 5.11, 6.93], [4.52, 7.62, 5.26], [0.81, 5.55, 1.54], [7.71, 0.77, 3.83], [3.27, 6.88, 0.13], [1.76, 7.68, 6.15]], "Sn": [[4.19, 10.63, 1.94], [10.45, 8.3, 9.33], [7.45, 3.62, 0.13], [4.96, 0.68, 7.66], [8.25, 2.21, 7.98], [4.93, 5.81, 0.72], [1.8, 5.47, 10.42], [3.45, 8.72, 6.58], [3.24, 1.07, 4.94], [6.92, 10.62, 10.12], [3.78, 2.76, 10.41], [10.2, 3.62, 5.32], [2.04, 4.19, 2.76], [0.19, 2.34, 0.0], [6.08, 6.88, 6.22], [8.65, 2.13, 2.69], [8.67, 8.17, 4.22]], "Zn": [[9.14, 6.58, 6.6], [6.55, 3.42, 5.79], [1.24, 6.59, 4.34], [4.12, 5.33, 7.87], [4.3, 8.3, 9.6], [7.54, 7.22, 9.61], [1.3, 9.47, 3.96], [7.99, 9.4, 7.3], [2.3, 10.49, 9.64], [0.22, 0.85, 7.63], [3.96, 7.39, 3.41], [2.2, 3.21, 7.37], [6.13, 10.26, 4.4], [3.98, 4.53, 5.04], [0.77, 1.16, 2.78], [9.43, 9.6, 1.22], [9.73, 5.0, 8.84], [2.02, 8.23, 1.22], [9.08, 0.53, 5.14], [9.62, 5.07, 1.84], [0.42, 9.14, 6.41], [1.34, 6.06, 7.16], [7.06, 5.18, 3.25], [6.37, 8.28, 1.82], [5.33, 2.6, 2.85]]}}, "density": {"method": "The volume that VASP's r²SCAN+rVV10 gave after the learned potential's quench.", "known_error": "It was 4% from the measured density (root mean square) in 45 oxide glasses and dense films.", "g_per_cm3": 6.23}, "thermal_conductivity": {"method": "Calculated by the harmonic theory of Allen and Feldman, in r²SCAN+rVV10 without spin, by our plane-wave PAW DFT code. That relaxed the cell's atoms again at its volume, to 0.003 eV/Å, and found its force constants by perturbation theory, at 500 eV and Γ. They were interpolated to 4×4×4 wavevectors, with the long-ranged forces of the Born charges. A mode's diffusivity sums its couplings to the others by the heat flux, and we gave that sum's delta function a Gaussian's standard deviation of 0.95 meV, which is four spacings of the lower half of the modes. The modes have Bose–Einstein statistics, and the structure is frozen at every temperature. Anharmonicity, the long free paths of sound waves, any electrons' heat and a film's interfaces are left out.", "known_error": "It usually reads low, and it failed its check on films. For about 55 bulk oxide glasses at room temperature, it gave a median 0.8 of the measured value, and 0.65 to 1.1 for eight in ten. About a quarter of those were measured as diffusivities, which we multiplied by our own heat capacities. For 19 oxide and nitride films the median was 0.8 too, but that range was 0.5 to 1.6, and it predicted the changes between one laboratory's films no better than assuming none. In–Zn and In–Ga–Zn oxides read 0.45 to 0.75, and no oxide of Hf or Zr could be checked. Other temperatures are nearly unchecked, and the cold values can be much lower still, as Si₃N₄'s was at 100 K.", "cautions": ["Some of these results are doubtful; see the notes after them."], "at_300_k_w_per_m_k": 0.832, "along_x_y_and_z_at_300_k_w_per_m_k": [0.879, 0.781, 0.836], "by_temperature_w_per_m_k": {"100 K": 0.47, "150 K": 0.618, "200 K": 0.717, "250 K": 0.785, "300 K": 0.832, "400 K": 0.888, "500 K": 0.919, "600 K": 0.936}, "notes_on_the_results": {"cautions": ["In this cell, the Bragg reflections are near or over our limit for a glass, so there may be some crystalline order."]}}, "dielectric_response": {"method": "Perturbation theory in r²SCAN+rVV10 by our DFT code, on a shifted 2×2×2 mesh, with the ions' part from the harmonic modes at Γ. One soft mode can dominate that part in a cell.", "known_error": "These weren't themselves checked against measurements. In 356 oxide cells both constants were a median 2% above those of a method in VASP, whose static constant erred by about 25% against measured oxides. That one was 1.6 to 1.8 times too high for five of nine films with much La or Zr, and only 0.4 to 0.6 of the four highest measured constants, those of Nb₂O₅, SrTa₂O₆, LaLuO₃ and a bismuth borate.", "electronic_dielectric_constant": 4.35, "static_dielectric_constant": 14.8, "mean_born_charges_e": {"O": -2.07, "Sn": 3.99, "Zn": 2.18}}, "run_times": ["r²SCAN+rVV10 relaxation, perturbation theory with a field and Allen–Feldman sums in our DFT code (101 atoms): 561 s on 16 vCPUs (AMD EPYC)."]}